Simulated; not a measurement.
{"formula": "Ba4SrSn3O12", "space_group": "Im-3m", "property": "Bader charges", "method": {"name": "r²SCAN, with Bader's analysis of the density", "program": "our DFT code", "known_error": "In our tests on over 100 crystals, our DFT code's and VASP's mean charges of an element differed by 0.01 e in the median, and by about 0.3 e at most, in perchlorates, where our DFT code's match a calculation with all the electrons."}, "notes": ["A Bader charge is not an oxidation state: in a salt it's usually smaller, and in an alloy it also counts how the atoms share the space.", "Our own script averages the atoms' charges, and gives any maximum of the density on a bond between two like atoms of a non-metal or metalloid to those atoms.", "Electrons between the atoms, as in an electride, count as an atom's unless the density has a maximum there.", "The values leave out spin–orbit coupling.", "The remaining notes are on the crystal's structure and ground state.", "r²SCAN can give a metal moments that are too large, or that the real one lacks, and can choose the wrong order."], "caution": "The crystal's structure or ground state is in some doubt; see the notes after the results.", "values": {"mean_charges_e": {"Ba": 1.6, "Sr": 1.57, "Sn": 2.54, "O": -1.3}, "mean_basin_volumes_Å3": {"Ba": 23.8, "Sr": 14.1, "Sn": 9.8, "O": 14.5}}, "structure": {"cell": {"a": 8.549}, "sites": [["Ba", "8c", 0.25, 0.25, 0.25], ["Sr", "2a", 0, 0, 0], ["Sn", "6b", 0, 0.5, 0.5], ["O", "12d", 0.25, 0, 0.5], ["O", "12e", 0.2718, 0, 0]], "relaxed_in": "r²SCAN", "starting_structure": "a calculated one from the Alexandria database"}, "ground_state": {"method": "r²SCAN", "program": "our DFT code", "energy_above_hull_meV_per_atom": 126, "magnetic_order": "ferromagnetic", "kind_of_order_is_decided_in_this_method": false}, "notes_on_the_results": {"notes": ["The remaining notes are on the crystal's structure and ground state.", "The magnetic order is undecided, since the lowest states are too close to rank with confidence.", "The ground state's Fermi level lies about 0.3 eV below a gap of about 3.6 eV, with 2 holes between them for every 20 atoms. The crystal's carriers and moments are those of holes in its anions' p bands. A functional without exact exchange spreads such holes too far, and so can a hybrid on the same symmetric structure. A real crystal would probably trap them, on single anions or in bonds between two, and not be a magnetic metal."]}, "run_times": {"this_property": ["Our DFT code, r²SCAN single point with Bader charges (20 atoms, 256 k-points, spin-polarised): 22 s on 16 vCPUs (Intel Xeon)."]}}